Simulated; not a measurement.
{"formula": "MoIr2", "space_group": "Pnma", "property": "relaxed structure and formation energy", "method": {"name": "r²SCAN", "program": "dft", "known_error": "On alloys and other crystals with few anions or none in our tests, it missed measured formation enthalpies by 0.05 eV per atom and volumes by 1.5% on average. Its competing phases and elements may have used any of our builds. Put on one zero, their energies agreed within 0.13 meV per atom in nine of ten, but about one magnetic run in fifty ended in another state."}, "notes": ["A learned potential took the relaxation's first steps, and DFT finished it. No distortion of lower symmetry was looked for, except any that an order of spins or orbitals brings, so the crystal may be unstable against one.", "The values with spin–orbit coupling rest on a further run, with no atom moved. All the others leave it out.", "The hull is built from a list of measured and predicted phases of these elements, in the same method. Most of those were relaxed by a learned potential and then loosely by DFT, which in a few left the potential's cell as it was.", "In our tests the cohesive energies of 22 transition metals missed by 0.4 eV per atom on average, and a compound carries its elements' errors in proportion.", "The states at the Fermi level are averaged over about 0.1 eV.", "A label such as Ir1 counts that element's sites, in the structure's order.", "The formation energy is relative to bcc Mo and fcc Ir.", "Our list of phases has no other structure of this formula, so none was compared."], "structure": {"cell": {"a": 4.782, "b": 4.375, "c": 8.335}, "sites": [["Mo", "4c", 0.1695, 0.25, 0.1579], ["Ir", "4c", 0.1597, 0.25, 0.829], ["Ir", "4c", 0.1662, 0.25, 0.4947]], "relaxed_in": "r²SCAN", "before_relaxation": {"source": "a calculated one from the Alexandria database", "space_group": "Pnma", "cell": {"a": 4.817, "b": 4.404, "c": 8.389}, "sites": [["Mo", "4c", 0.1695, 0.25, 0.1585], ["Ir", "4c", 0.1598, 0.25, 0.8293], ["Ir", "4c", 0.1658, 0.25, 0.4948]]}}, "values": {"formation_energy_eV_per_atom": -0.361, "energy_above_hull_meV_per_atom": 0, "cohesive_energy_eV_per_atom": 6.99, "band_gap_eV": 0.0, "states_at_fermi_level_per_eV_per_atom": 0.39, "unenhanced_sommerfeld_coefficient_mJ_per_K2_per_mol_of_atoms": 0.92, "density_g_per_cm3": 18.3, "volume_Å3_per_atom": 14.53, "magnetic_order": "none", "formation_energy_with_spin_orbit_eV_per_atom": -0.359, "band_gap_with_spin_orbit_eV": 0.0, "states_at_fermi_level_with_spin_orbit_per_eV_per_atom": 0.37, "dimensions_of_bonding": 3, "is_polar": false, "nearest_neighbours_Å": {"Mo–Ir": 2.69}, "neighbours": {"Mo": "10 Ir at 2.69 to 2.81 Å and 2 Mo at 2.84 Å [anticuboctahedron]", "Ir1": "5 Mo (2 at 2.70 and 3 at 2.74 Å) and 7 Ir at 2.72 to 2.83 Å [anticuboctahedron]", "Ir2": "5 Mo (3 at 2.69, 1 at 2.72 and 1 at 2.81 Å) and 7 Ir at 2.71 to 2.83 Å [anticuboctahedron]"}, "lowest_mixture_of_other_formulas": [{"formula": "MoIr3", "space_group": "P6_3/mmc", "share_of_atoms": 0.667, "formation_energy_eV_per_atom": -0.36, "structure_is_from": "the Materials Project"}, {"formula": "MoIr", "space_group": "Pmma", "share_of_atoms": 0.333, "formation_energy_eV_per_atom": -0.34, "structure_is_from": "the Materials Project"}], "energy_above_that_mixture_meV_per_atom": -8}, "notes_on_the_results": {"notes": ["The relaxed crystal is itself among the listed phases, one from Alexandria.", "No lower state came from starting with parallel spins."]}, "run_times": {"relaxation_and_ground_state": ["The learned potential PET-MAD, first guess at the structure, which DFT may not use (12 atoms): 19 s on 4 vCPUs (AMD EPYC).", "r²SCAN single point, 4 runs (12 atoms): from 9 s (75 k-points, spin-polarised) to 19 s (180 k-points, light settings) on 4 vCPUs, summing to 52 s.", "r²SCAN single point (12 atoms, 540 k-points): 13 s on 16 vCPUs (Intel Xeon).", "r²SCAN relaxation, 2 runs (12 atoms): 27 s (216 k-points, 6 steps) and 47 s (540 k-points, 4 steps) on 4 vCPUs (Intel Xeon).", "r²SCAN single point with band energies (12 atoms, 252 k-points, bands at 240 k-points): 21 s on 4 vCPUs (AMD EPYC 9R45).", "r²SCAN single point with density of states (12 atoms, 108 k-points, 864-point k-mesh for the density of states): 20 s on 4 vCPUs (Intel Xeon 6975P-C).", "r²SCAN+SOC single point with density of states (12 atoms, 108 k-points, 864-point k-mesh for the density of states): 97 s on 4 vCPUs (Intel Xeon Platinum 8488C).", "Together these used 22 vCPU-minutes."]}}